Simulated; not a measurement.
{"formula": "K2Li2PaS4", "space_group": "C2/m", "property": "altermagnetism and spin splitting", "method": {"name": "r²SCAN", "program": "dft", "known_error": "Its classing of a given order agreed with a second analysis for all 137 antiferromagnets in our tests, so it is as sure as the calculated order and structure."}, "notes": ["The values leave out spin–orbit coupling.", "The remaining notes are on the crystal's structure and ground state.", "Few compounds of Pa have been made, so a missing competing phase is likelier than usual.", "A partly filled 5f shell has several states in r²SCAN, and a calculation can end in one that is up to 0.1 eV per atom above the lowest, with another gap and another ranking of the magnetic orders.", "The moments on protactinium are the spins alone, without the orbital moment, which opposes the spin and is usually as large or larger. The real moments on protactinium, and their order, may be quite different, or they may vanish.", "r²SCAN puts the filled 5f levels of protactinium too high and the empty ones too low, so the real gap may be much wider than r²SCAN's.", "With spin–orbit coupling a gap in r²SCAN is usually too narrow, so it needn't be nearer the real one than the gap without.", "r²SCAN can choose the wrong magnetic order, or give one to a crystal that really has none."], "values": {"is_altermagnet": false, "largest_spin_moment_within_a_sphere_μB": 0.93}, "structure": {"cell": {"a": 14.845, "b": 4.113, "c": 7.49, "beta": 110.55}, "sites": [["K", "4i", 0.1391, 0, 0.5638], ["Li", "4i", 0.3168, 0, 0.0108], ["Pa", "2a", 0, 0, 0], ["S", "4i", 0.1965, 0, 0.1688], ["S", "4i", 0.4824, 0, 0.2332]], "relaxed_in": "r²SCAN", "starting_structure": "a calculated one from the Alexandria database"}, "ground_state": {"method": "r²SCAN", "program": "dft", "energy_above_hull_meV_per_atom": 9, "magnetic_order": "antiferromagnetic"}, "notes_on_the_results": {"notes": ["In the calculated order, spins are opposed in all of the Pa–Pa pairs at 4.11 Å. The real crystal's pattern can be another.", "It isn't an altermagnet, since a translation takes one spin's atoms to the other's, which makes the two spins' bands the same at every k-point. None of the orders that were searched is one."]}}